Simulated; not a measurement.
{"what": "Modifying a surface, as before an etch: OH replaced by Cl, on GaN(10-10), with one OH on each top Ga and one H on each top N", "coverage": "6 exchanges in the cell, which is 6.1 per nm², or 1 for each (1×1) cell of the unreconstructed face", "series": "The coverage changes, through 1, 2, 4 and 6 in the cell.", "method": "Plane-wave PAW DFT in our DFT code, with a smooth cutoff centred on 570 eV, a Γ-centred 2×2 mesh, a dipole correction, and Gaussian smearing of 0.02 eV, extrapolated to zero. Slabs and gases were relaxed in r²SCAN+rVV10. RPBE, rev-vdW-DF2 and HSE06 are single points on the r²SCAN+rVV10 structures and lattice, and of those only rev-vdW-DF2 has dispersion. The cell keeps the untreated lattice, so a modified layer can be strained. Energies have no zero-point, thermal or spin–orbit terms, and none is a barrier. Each slab's energy had a search for lower electronic states, spin-polarised ones included (a lighter one in HSE06). Each gas is the lowest of a few shapes, in each functional's own lowest spin, which needn't be the measured ground state.", "starting_surface": "Ga₄₈H₂₄N₄₈O₁₂, over 98.6 Å². The slab was cut from the bulk crystal, with 4 bilayers and the same ending on its back. That and the lowest 2 bilayers are held. The best arrangements from annealing with the learned potential PET-MAD-S were at most 0.01 eV lower in DFT.", "search": "Basin hopping with short anneals, on the learned potentials PET-MAD-XS and PET-MAD-S (1.6), which have no spin, tried 17,475 structures, with the added atoms on the surface, in its bonds and beneath it. The lowest structures from other starting surfaces, at a lower coverage (repeated at other sites) and with other added elements were also tried here, first on a learned potential. The surface's own atoms could move, but none was added or lost beyond the exchange, which fixes only the net composition. A structure didn't count if a molecule had come off (but for a hydride that hydrogen bonds hold), if two like added atoms had bonded, if one lay among the held atoms, or if it stood over 6 Å above the starting top. DFT calculated 4 of them and relaxed 2, with PET-MAD-S choosing the optimiser's steps. The lowest in this cell needn't be the real surface's form, nor one that it can reach.", "known_errors": "This surface's values haven't been checked against measurements. On elemental metals, r²SCAN+rVV10 overbound 14 measured adatoms by a mean 12% of their bonds (0.41 eV), and RPBE erred by 5%. Against nine measured enthalpies of reactions among main-group gases, the bare electronic energies were off by a mean 2% (0.16 eV) in r²SCAN+rVV10, 8% in RPBE, 5% in rev-vdW-DF2 and 2% in HSE06. Against four of tungsten's fluorides, which also lack spin–orbit coupling, r²SCAN+rVV10 overbound by a mean 7% (0.9 eV). Removal energies haven't been checked against measurements, and aren't etch rates. They can jump by several eV between coverages, with how well the hole heals. Of about 1,600 whose remaining atoms another calculation also reached, a fifth were over 10% lower with the rest in its lowest known form. RPBE's removal energies can be far below the others'. In one test each on Si, TiN and HfO₂, relaxing the slabs in RPBE at its own volume raised them by 1, 5 and 19% (up to 0.65 eV), which closed under a fifth of that difference. A second search, twice as hard and from another seed, ended over 0.05 eV a cell above or below the first in 3 of 78 plain overlayers, and in 33 of 76 rebuilt layers. Those 33 differed by a median 3% of the mean reaction energy (0.04 eV), and four by over 10%. On the same structures and one k-point, VASP differed from our DFT code by a mean 0.7% in both 173 reaction energies (0.01 eV) and 100 removal energies (0.03 eV).", "lowest_structure_in_r²SCAN+rVV10": "The added atoms lie on the surface, and break none of its back bonds.", "reaction_energies_eV (negative is downhill)": [{"reaction": "OH(surface) + HCl(g) → Cl(surface) + H₂O(g)", "mean_from_the_starting_surface": {"r²SCAN+rVV10": -0.43, "RPBE": -0.33, "rev-vdW-DF2": -0.41, "HSE06": -0.42}, "methods_on_its_sign": "they agree", "mean_from_4_to_6_in_the_cell": {"r²SCAN+rVV10": -0.3, "RPBE": -0.2, "rev-vdW-DF2": -0.29, "HSE06": -0.3}}, {"reaction": "OH(surface) + 1/2 Cl₂(g) → Cl(surface) + 1/2 O₂(g) + 1/2 H₂(g)", "mean_from_the_starting_surface": {"r²SCAN+rVV10": 1.09, "RPBE": 1.13, "rev-vdW-DF2": 1.15, "HSE06": 1.22}, "methods_on_its_sign": "they agree"}], "taking_off_an_atom": {"about": "The energy to take one atom of the surface into the gas, alone or with ligands from within 5 Å. PET-MAD-S ranked up to 12 unlike atoms that have enough within that reach, mostly with only their own and the nearest others, and DFT relaxed what the easiest of those left behind. That had no further search, so each value is an upper bound on its reaction's energy in this cell. A lone atom was taken from a modified site. Bonds and moves are net changes, since a like atom can drop into the hole. Only these products were tried.", "from_this_surface": [{"leaves_as": "GaCl₃(g)", "its_unpaired_electrons_in_r²SCAN+rVV10": 0, "energy_eV": {"r²SCAN+rVV10": 6.16, "RPBE": 3.78, "rev-vdW-DF2": 5.61, "HSE06": 5.2}, "methods_on_the_sign": "they agree", "bonds_cut": {"Ga–N": 3, "Ga–Cl": 2}, "its_ligands": "It had 1 of its 3 ligands, and took 2 from other atoms.", "atoms_tried": 2, "largest_move_of_the_rest_Å": 0.55}]}, "the_modified_layer": {"about": "All in r²SCAN+rVV10, as means over each group. For the surface's own atoms, two numbers are the values before and after the modification. Bonds are judged by distance. A back bond joins two of the starting surface's atoms, other than H and terminal groups, and counts as broken once it's 25% longer or another atom has gone into it. ICOHP (more negative for a stronger covalent bond, and not a bond energy) and the bond order ICOBI come from our DFT code's own, still provisional projection, and compare only between bonds of the same elements. Bader's charges are left out where their basins are in doubt. Löwdin's depend on the projection, and show only trends.", "added_atoms": [{"atoms": "6 Cl, bonded to 1 Ga", "height_over_those_Å": 2.05, "Bader_charge_e": -0.61, "Löwdin_charge_e": -0.25, "Cl–Ga": {"length_Å": 2.154, "ICOHP_eV": -7.09, "ICOBI": 0.89}}], "lowest_and_highest_added_atom_over_the_starting_top_Å": [-0.11, -0.11], "mean_distance_to_the_nearest_like_added_atom_Å": {"Cl": 3.18}, "the_surface's_atoms": [{"atoms": "6 Ga, bonded to 1 Cl of the added atoms", "rise_Å": 0.0, "Bader_charge_e": [1.75, 1.67], "change_of_Löwdin_charge_e": -0.15, "back_bonds_an_atom": {"before": 3.0, "kept": 3.0}, "kept_back_bonds": {"to": "N", "length_Å": [1.946, 1.945], "ICOHP_eV": [-5.52, -5.46], "ICOBI": [0.641, 0.643]}}], "broken_back_bonds_in_the_cell": 0}, "levels_eV": {"about": "The edges are the highest filled and lowest empty levels on the mesh, from the vacuum over the top face. The whole slab's are often states of its untreated back, so the upper half's take only levels with a third or more of their weight above about the starting slab's middle, and can jump by 1 eV or more as a level crosses that share. They are a thin slab's, which may be surface states, and aren't the bulk's ionisation energy or electron affinity.", "edges": {"r²SCAN+rVV10": {"before": {"whole_slab": [-6.52, -3.6], "upper_half": [-6.52, -3.6]}, "after": {"whole_slab": [-7.07, -4.81], "upper_half": [-7.07, -4.81]}}, "HSE06": {"before": {"whole_slab": [-7.1, -3.27], "upper_half": [-7.1, -3.27]}, "after": {"whole_slab": [-7.68, -4.48], "upper_half": [-7.68, -4.48]}}}, "rise_of_the_vacuum_level_over_the_held_atoms'_potential": {"r²SCAN+rVV10": 1.25, "RPBE": 1.22, "rev-vdW-DF2": 1.18, "HSE06": 1.25}}, "other_structures": {"others_that_r²SCAN+rVV10_relaxed_to_within_0.01_to_0.2_eV_a_cell": 0, "some_with_other_sites_or_bonds (which needn't be the next lowest)": [{"r²SCAN+rVV10_energy_above_this_one_eV_a_cell": 1.37, "added_atoms": "6 Cl bonded to 1 Ga. Broken bonds of the surface's own: 2. New ones: 2."}]}, "structure": {"about": "Relaxed in r²SCAN+rVV10, in Cartesian Å, and without its 90 deepest atoms.", "cell": [[10.845, 0.0, 0.0], [-4.937, 9.095, 0.0], [0.0, 0.0, 33.0]], "added": ["Cl 0.82 8.48 15.41", "Cl 0.50 2.42 15.41", "Cl 6.08 5.45 15.41", "Cl 3.29 3.93 15.41", "Cl -1.97 6.96 15.41", "Cl 8.55 0.90 15.41"], "others": ["H 7.14 3.51 14.25", "H 1.88 6.54 14.25", "H 1.55 0.47 14.25", "H 4.34 1.99 14.25", "H -0.92 5.02 14.25", "H 4.67 8.05 14.25", "Ga -2.29 7.55 13.36", "Ga 8.23 1.49 13.36", "Ga 2.97 4.52 13.36", "Ga 5.76 6.04 13.36", "Ga 0.18 3.01 13.36", "Ga 0.50 9.07 13.36", "N 7.30 3.20 13.29", "N 1.72 0.16 13.29", "N 2.04 6.23 13.29", "N -0.75 4.71 13.28", "N 4.51 1.68 13.28", "N 4.84 7.74 13.28", "Ga 5.58 3.04 12.42", "Ga -2.47 4.56 12.42", "Ga 0.00 0.01 12.42", "Ga 2.79 1.53 12.42", "Ga 3.11 7.59 12.42", "Ga 0.32 6.08 12.42", "N 4.66 4.74 12.42", "N -3.40 6.26 12.42", "N -0.93 1.71 12.42", "N -0.60 7.77 12.42", "N 7.13 0.19 12.42", "N 1.87 3.23 12.42"]}, "run_times": ["r²SCAN+rVV10 relaxation of the starting surface in our DFT code, with other functionals' single points (132 atoms): 1,837 s on 16 vCPUs (Intel Xeon).", "r²SCAN+rVV10 relaxations of a gas in our DFT code, with other functionals' single points, 6 runs (2 to 4 atoms): 29 to 800 s each on 8 vCPUs (AMD EPYC).", "relaxations with the treatment undone, on the learned potential PET-MAD-S (1.6): 682 s on 16 vCPUs (Intel Xeon).", "HSE06 single points in our DFT code, from r²SCAN+rVV10's states, 2 runs (126 to 132 atoms): 40 to 80 s each on one H100.", "basin hopping on the learned potentials PET-MAD-XS and PET-MAD-S (1.6), 2 runs (126 atoms): 1,530 to 1,954 s each on 16 vCPUs (Intel Xeon).", "r²SCAN+rVV10 relaxations of a coverage's candidates in our DFT code, with other functionals' single points (126 atoms): 790 s on 16 vCPUs (AMD EPYC).", "relaxations with a learned potential, and not DFT, 3 runs (126 atoms): 1 s each on one shared H100.", "r²SCAN+rVV10 relaxations of the surfaces that products leave behind, in our DFT code, with other functionals' single points (122 atoms): 507 s on 16 vCPUs (AMD EPYC)."]}